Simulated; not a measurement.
{"formula": "K3NdHo2Te6", "space_group": "C2/m", "property": "refractive index and optical absorption", "method": {"name": "r²SCAN+rVV10 by independent particles, moved to HSE06's gap, without excitons, local fields, phonons or spin–orbit coupling", "program": "our DFT code", "known_error": "We have no test with 4f electrons held in the core, and in our tests on 54 other crystals with direct gaps over 1.2 eV, it missed the refractive index measured below the gap by 3% on average."}, "notes": ["If p, d or f levels of Te form a band edge, spin–orbit coupling mixes them, which can brighten a weak or forbidden transition, though not one that parity forbids, and can shrink the spread between polarisations. The 4f electrons of Nd and Ho are held in the core, so every transition from or to them is missing, and the real crystal can absorb light below these onsets.", "The onsets share the error of HSE06's gap. In our tests on six semiconductors with 4f electrons in the core, HSE06's gap was narrower than the measured one, mostly an edge of absorption, by 0.35 eV on average and by up to 0.6.", "Coordinates of k are in the reciprocal axes of the conventional cell.", "The remaining notes are on the crystal's structure and ground state.", "Nd and Ho are calculated as trivalent, with their 4f electrons held in the core, so those moments and levels are left out. Their PAW files are pslibrary's, regenerated with an added f projector that was set by agreement with VASP.", "The gap in r²SCAN+rVV10 is typically 20 to 30% too narrow, by our tests.", "With spin–orbit coupling a gap in r²SCAN+rVV10 is usually too narrow, so it needn't be nearer the real one than the gap without.", "The ground state's values with spin–orbit coupling are our DFT code's without it, plus the changes that VASP finds in r²SCAN, since our DFT code can't add it with our PAW files that hold 4f electrons in the core."], "caution": "Some of these results are doubtful; see the notes after them.", "structure": {"cell": {"a": 7.769, "b": 13.456, "c": 8.507, "beta": 107.74}, "sites": [["K", "2a", 0, 0, 0], ["K", "4g", 0, 0.3363, 0], ["Nd", "2d", 0, 0.5, 0.5], ["Ho", "4h", 0, 0.1671, 0.5], ["Te", "4i", 0.2286, 0, 0.7122], ["Te", "8j", 0.2423, 0.329, 0.7134]], "relaxed_in": "r²SCAN+rVV10", "starting_structure": "a calculated one from the Alexandria database"}, "values": {"refractive_index_at_long_wavelengths": 2.5, "electronic_permittivity": 6.24, "refractive_index_at_589_nm": 2.8, "refractive_index_at_589_nm_by_polarisation": {"perpendicular to the ab plane": 2.58, "along b": 2.9, "along a": 2.9}, "birefringence_at_long_wavelengths": 0.178, "birefringence_at_589_nm": 0.323, "abbe_number": null, "onset_of_direct_absorption_at_1_per_μm_eV": 2.81, "onset_above_band_gap_eV": 0.91, "onset_of_direct_absorption_at_10_per_μm_eV": 2.91, "direct_absorption_at_589_nm_per_μm": 0, "efficiency_of_an_ideal_solar_cell_0.5_μm_thick_by_direct_absorption_percent": 4.5}, "ground_state": {"method": "r²SCAN+rVV10", "program": "our DFT code", "energy_above_hull_meV_per_atom": 3, "magnetic_order_without_4f_moments": "none"}, "notes_on_the_results": {"notes": ["Every transition is moved up by 0.40 eV, which makes the least direct gap 2.55 eV, as in HSE06. The band gap in HSE06 is 1.90 eV, and without phonons nothing is absorbed between the two.", "The transition across r²SCAN+rVV10's least direct gap, at a point near k = (0, 0.84, 0), is forbidden or nearly so: its Kane energy 2|p|²/m is under 0.01 eV. The first transition at that point whose mean Kane energy is 1 eV or more lies 0.46 eV higher.", "Some polarisation reaches 1 per μm at 2.80 eV, and at 2.91 eV all of them do, a spread of 0.11 eV. The first polarisation lies at 3° from a and the last perpendicular to the ab plane, 86° apart.", "Up to 10 eV, the mean ε₂, smoothed by 0.1 eV, has peaks of 12 at 3.2 eV, 9.5 at 5.3 eV and 8.5 at 6.4 eV.", "The mean index rises by 0.3802 from 656 to 486 nm, for an Abbe number of 4.7, which doesn't count, since the crystal absorbs at or near those wavelengths.", "Sunlight (AM1.5G) offers 17.0 mA/cm² above the band gap of 1.90 eV, of which a film 500 nm thick on a mirror, with no reflection at its front, absorbs 3.2 by direct transitions. With only the radiative loss of a perfect absorber with that gap, a film's efficiency would be 4.5%. With so indirect a gap a real film also absorbs with a phonon's help, as silicon does, and could be far more efficient.", "Spin–orbit coupling, which is left out, narrows the least direct gap by an estimated 0.13 eV, and may move the onsets by as much.", "The remaining notes are on the crystal's structure and ground state.", "The ground state's band edges weren't searched for again with spin–orbit coupling, so its gap with that may be too wide."]}, "run_times": {"this_property": ["Our DFT code, HSE06 single point with band energies (12 atoms, 3×3×3 k-mesh, bands at 8 k-points): 5.8 min on 16 vCPUs (Intel Xeon).", "Our DFT code, r²SCAN+rVV10 single point with independent-particle optics (12 atoms, 45 k-points, 166 bands, k·p interpolation between the k-points): 2.4 min on 4 vCPUs (Intel Xeon).", "Our DFT code, r²SCAN+rVV10 single point with independent-particle optics (12 atoms, 45 k-points, 1 k-point for the optics, 40 empty bands): 1.7 min on 4 vCPUs (Intel Xeon).", "Together these used 1.8 vCPU-hours."]}}